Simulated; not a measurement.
{"material": "amorphous Zr₁O₁.₇₁N₀.₁₉ on SiGe₃", "family": "amorphous insulators on silicon, germanium and other cubic channels", "design": {"channel": "SiGe3", "host": "Zr", "guest": null, "share": 0.1, "nitrogen": 0.1}, "what": "band alignment of amorphous Zr₁O₁.₇₁N₀.₁₉ and SiGe₃(001), as the mean of 10 stacks", "method": "A stack is periodic, with two abrupt interfaces on SiGe₃(001), and has no native oxide, interlayer, hydrogen or fixed charge. The insulator has just enough extra anions to take the electrons of the faces' cut bonds. The channel is an unstrained, ordered cell of eight atoms, and not a random alloy. The insulator was melted and quenched between the faces by the learned potential PET-MAD, with every mass set to 25 u, under restraints that keep the channel whole, its back bonds free of anions, the anions apart and the film unpolarised. Then r²SCAN relaxed it for up to about eight steps at one k-point, with the channel's inner planes held, and lined up the two sides by the potentials at their atoms. The insulator's edges are medians over 6 cells of the glass alone, which PET-MAD quenched and r²SCAN relaxed. They are from PBE0 with 1/ε∞ of exact exchange, in one snapshot of PET-MAD's zero-point and 300 K vibrations. The channel's edges are HSE06's at r²SCAN's lattice, with the valence edge raised as spin–orbit coupling raises r²SCAN's. The code is our DFT code, but for the channel's lattice and spin–orbit shift and the glass's ε∞, which are VASP's. The optical permittivity is from r²SCAN in VASP.", "check_against_measurements": {"summary": "This method failed its check, against internal photoemission from one group on 12 channels and photoemission from seven groups on silicon. Between channels, a change in the insulator's conduction edge over the channel's valence edge was 0.68 eV off (root mean square), where 0.5 was allowed and predicting no change gives 0.70. A change of insulator was 0.69 eV off for electrons, against 0.64, and 0.87 for holes, against 0.92. Without silica, both were about twice as far off as predicting no change. Against internal photoemission, the conduction edges of insulators other than silica lay 0.5 eV too low on silicon, on average, and 0.5 eV too high on germanium. Barriers for holes were 0.7 eV too high on average, and Al₂O₃'s and HfO₂'s on silicon 0.9 to 2.3 eV too high. Nine of the alloy channels weren't compared, SiGe among them. The channel's gap, which the barrier for electrons subtracts, is unchecked, as are the density, the permittivity and the bonds.", "properties": {}}, "caveats": ["The potential feels no long-range field, and it sets where the ions near the interface end up, and so the interface's dipole. Melting eight pairs again in r²SCAN moved their mean barriers by up to 0.7 eV, and the standard errors leave that out.", "A stack has a gap if r²SCAN gives it over 0.3 eV at its one k-point. The others are averaged in, and the mean is unsound if they are the majority.", "By our own rule, a cell is partly crystallised if its cations' strongest Bragg peak is over half a perfect crystal's. Glassy ones have 0.15 to 0.4 of it, and some lie between.", "The hybrid's gaps of these glasses can miss those of real films by about 2 eV either way. Silica's is 9.9 eV against a measured 8.9 (Afanas'ev and Stesmans, 2000)."], "percent_of_stacks_with_a_gap": 100.0, "channel_gap_ev": 0.817, "values": {"electron_barrier_ev": 1.486, "hole_barrier_ev": 2.434, "insulator_gap_ev": 4.738, "density_g_cm3": 5.186, "optical_permittivity": 4.748}, "standard_errors_of_sampling": {"electron_barrier_ev": 0.119, "hole_barrier_ev": 0.136, "insulator_gap_ev": 0.108, "density_g_cm3": 0.04, "optical_permittivity": 0.043}, "standard_deviation_between_stacks_ev": 0.351, "with_the_glass_edges_from": {"r2scan": {"electron_barrier_ev": 1.165, "hole_barrier_ev": 1.744}, "hse06": {"electron_barrier_ev": 1.499, "hole_barrier_ev": 2.318}, "dielectric_dependent_pbe0_at_rest": {"electron_barrier_ev": 1.725, "hole_barrier_ev": 2.513}}, "partly_crystallised_but_counted_with_the_rest": {"stacks": "0 of 10", "cells_of_the_glass": "0 of 6"}, "definitions": "The barrier for holes is the channel's valence edge less the insulator's, and that for electrons is the insulator's conduction edge less the channel's. By our own rule, the glass's valence edge passes over one filled level for every 20 anions, which in oxides usually puts it 0.2 to 0.7 eV under the highest, and with nitrogen can put it further. Its conduction edge passes over up to as many empty levels that are spread over fewer than ten atoms.", "run_times": ["r²SCAN and HSE06 on the channel's crystal in our DFT code (8 atoms): 227 s on 16 vCPUs (AMD EPYC).", "melt, quench and vibrations of the glass with PET-MAD, 6 runs (99 atoms): 1,173 to 2,043 s each on 4 vCPUs (AMD EPYC, Intel Xeon).", "r²SCAN relaxation of the glass in our DFT code, 6 runs (99 atoms): 108 to 392 s each on 16 vCPUs (AMD EPYC).", "levels of the glass in our DFT code, once with HSE06 and twice with dielectric-dependent PBE0, 6 runs (99 atoms): 217 to 528 s each on 16 vCPUs (AMD EPYC, Intel Xeon).", "melt and quench of the insulator on the channel with PET-MAD, 10 runs (225 atoms): 585 to 3,110 s each on 16 vCPUs (AMD EPYC, Intel Xeon).", "r²SCAN relaxation of the stack in our DFT code, 10 runs (225 atoms): 145 to 624 s each on 16 vCPUs (AMD EPYC, Intel Xeon)."]}